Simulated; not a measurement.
{"formula": "Ag2Ga5Al5", "space_group": "C2/m", "property": "orbital make-up of the electronic states", "method": {"name": "r²SCAN, with Löwdin's projections of the states", "program": "our DFT code", "known_error": "In our tests on 61 crystals, our DFT code and VASP agreed within 0.05 eV on a centre and 1 point on a share nine times in ten, but another choice of orbitals often changes a share by 10 to 60% of itself, and typically moves a centre by 0.1 eV, or by 0.3 for an early metal's d and 0.7 for a metal's p."}, "notes": ["Our DFT code projects the states on free atoms' orbitals, made orthogonal by Löwdin's method, and our own script averages over energy, so counts and shares are approximate.", "A shell's centre is the mean energy of the middle 80% of its filled states, over all its element's atoms, and its marks are the means around their 10% and 90% points. Its count includes its share of the bonds, so a formally empty shell has one too.", "Energies are from the Fermi level, and states are counted down to −12 eV, or −17 for Ga 4s, Ga 4p and Al 3p. A shell may have gaps between its marks, so its centre is a mean and needn't be a level. Weight in a distant band can pull a mark far out, and the centre too.", "Densities of states are of both spins, and are converged to about 5%, except beside narrow peaks and in dips. Those at the Fermi level are averaged over about 0.1 eV, so beside a steep edge they take in its tail.", "The rest of the states lies in shells that aren't named, such as most elements' outer s, or in no orbital, as between the atoms. Most metals' empty p shells aren't projected on, so their neighbours' counts and shares take in part of that weight."], "values": {"filled_shells": {"Ag 4d": {"electrons_per_atom": 9.7, "centre_eV": -5.87, "lower_mark_eV": -6.8, "upper_mark_eV": -4.5}, "Ga 4s": {"electrons_per_atom": 1.2, "centre_eV": -5.54, "lower_mark_eV": -10.0, "upper_mark_eV": -1.1}, "Ga 4p": {"electrons_per_atom": 2.0, "centre_eV": -4.11, "lower_mark_eV": -8.8, "upper_mark_eV": -0.8}, "Al 3p": {"electrons_per_atom": 2.0, "centre_eV": -4.51, "lower_mark_eV": -9.0, "upper_mark_eV": -0.8}}, "states_at_the_fermi_level_per_eV_per_atom": 0.31, "mean_states_per_eV_per_atom_in_ranges_from_the_fermi_level": {"−1.5 to 0 eV": 0.35, "−0.3 to 0 eV": 0.32, "0 to 0.3 eV": 0.33, "0 to 1.5 eV": 0.36}, "shares_at_the_fermi_level_percent": {"Ga 4p": 32, "Al 3p": 30, "Ga 4s": 13, "Ag 4d": 3, "the rest": 22}, "states_at_the_fermi_level_per_eV_per_atom_of_its_element": {"Ag 4d": 0.054, "Ga 4s": 0.1, "Ga 4p": 0.24, "Al 3p": 0.22}}, "structure": {"cell": {"a": 12.992, "b": 2.94, "c": 11.032, "beta": 98.05}, "sites": [["Ag", "4i", 0.473, 0, 0.2596], ["Ga", "2a", 0, 0, 0], ["Ga", "4i", 0.1489, 0, 0.3785], ["Ga", "4i", 0.3065, 0, 0.0993], ["Al", "2d", 0, 0.5, 0.5], ["Al", "4i", 0.1714, 0, 0.6335], ["Al", "4i", 0.3541, 0, 0.8476]], "relaxed_in": "r²SCAN", "starting_structure": "a calculated one from the Alexandria database"}, "ground_state": {"method": "r²SCAN", "program": "our DFT code", "energy_above_hull_meV_per_atom": 132, "magnetic_order": "none"}, "notes_on_the_results": {"notes": ["Within 1.5 eV of the Fermi level the density of states, per eV and atom and averaged over about 0.1 eV, is highest (0.41) at +1.35 eV. Within 1.5 eV of the Fermi level it is lowest (0.31) at +0.35 eV."]}, "run_times": {"this_property": ["Our DFT code, r²SCAN single point with density of states (12 atoms, 576 k-points, 3,174-point k-mesh for the density of states): 2.2 min on 16 vCPUs (Intel Xeon)."]}}